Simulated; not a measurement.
{"formula": "Ba2BiO4", "space_group": "P1", "property": "self-trapping of a carrier as a small polaron", "of": {"carrier": "electron"}, "method": {"name": "r²SCAN supercell at one k-point, searched from several distortions in PBEsol, with the carrier's self-interaction avoided by taking its energy from an orbital of the distorted, neutral cell and its forces from a run with a twentieth of it, and corrected for the cell's size", "program": "VASP 6.6.1, with our DFT code for the permittivities, and pydefect 0.10.1 for the correction", "known_error": "In 34 cases in oxides and halides, of which only three were free holes, it agreed with measurement on whether a carrier traps itself."}, "notes": ["The values leave out spin–orbit coupling."], "caution": "Some of these results are doubtful; see the notes after them.", "structure": {"cell": {"a": 6.223, "b": 6.202, "c": 14.113, "alpha": 102.58, "beta": 102.72, "gamma": 90.15}, "sites": [["Ba", "1a", 0, 0, 0], ["Ba", "1a", 0.0765, 0.5949, 0.2049], ["Ba", "1a", 0.2571, 0.7192, 0.4988], ["Ba", "1a", 0.3608, 0.33, 0.7046], ["Ba", "1a", 0.4715, 0.4784, 0.9981], ["Ba", "1a", 0.6008, 0.0655, 0.2035], ["Ba", "1a", 0.7262, 0.2461, 0.4979], ["Ba", "1a", 0.8286, 0.8477, 0.7054], ["Bi", "1a", 0.1631, 0.1576, 0.3516], ["Bi", "1a", 0.413, 0.9102, 0.8515], ["Bi", "1a", 0.6667, 0.6575, 0.3515], ["Bi", "1a", 0.916, 0.408, 0.8518], ["O", "1a", 0.0535, 0.4441, 0.023], ["O", "1a", 0.0491, 0.0437, 0.1922], ["O", "1a", 0.1678, 0.1463, 0.8376], ["O", "1a", 0.1688, 0.6629, 0.84], ["O", "1a", 0.2688, 0.275, 0.5112], ["O", "1a", 0.3658, 0.8406, 0.6916], ["O", "1a", 0.3941, 0.3863, 0.3307], ["O", "1a", 0.4061, 0.9184, 0.3534], ["O", "1a", 0.4531, -0.003, 0.0111], ["O", "1a", 0.63, 0.6256, 0.1806], ["O", "1a", 0.6601, 0.1586, 0.8648], ["O", "1a", 0.6593, 0.6765, 0.8617], ["O", "1a", 0.7124, 0.6956, 0.5205], ["O", "1a", 0.7844, 0.2838, 0.683], ["O", "1a", 0.9218, 0.398, 0.3492], ["O", "1a", 0.9362, 0.9281, 0.3752]], "relaxed_in": "r²SCAN", "starting_structure": "a guess, made by putting other elements into another crystal's structure, and relaxing or resizing it with learned potentials"}, "values": {"trapping_energy_eV": null}, "ground_state": {"method": "r²SCAN", "program": "our DFT code", "energy_above_hull_meV_per_atom": 0, "magnetic_order": "none"}, "notes_on_the_results": {"notes": ["The supercell has 112 atoms, and its images lie 12.4 Å apart. In that cell, at one mean-value k-point, away from Γ, VASP relaxed two starting distortions with PBEsol. In r²SCAN, at that k-point, the undistorted cell's lowest empty orbital is 58% on O and 39% on Bi, counting only what lies within spheres about the atoms, which would miss much of it if it is s-like. The electron's level is the energy of the lowest empty orbital of the distorted, neutral cell.", "Self-trapping energy: not settled, since from one starting structure its level reached the other band edge, which a semilocal gap puts too near, and the method can't follow it there.", "The remaining notes are on the crystal's structure and ground state.", "In r²SCAN, a gap as narrow as this crystal's is often half the real one, or less."]}, "run_times": {"this_property": ["Our DFT code, r²SCAN single point (28 atoms, 24 k-points): 12 s on 16 vCPUs (AMD EPYC).", "Our DFT code, r²SCAN DFPT Γ-point phonons, permittivity and Born charges with their ground state (28 atoms, 50 k-points, 147-point k-mesh for the density and further k-points of its own for the field's response): 24 min on 16 vCPUs (AMD EPYC)."]}}